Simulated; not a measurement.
{"subject": "A step of wet etching: the Si–Si bond of Si(OH)₃–Si(OH)₃, attacked in water by OH⁻, with 3 further water molecules", "context": "The cluster is a free molecule that stands for one site of silicon, with no lattice to hold it. The etchant is met in TMAH, KOH and ammonia baths. Clusters and etchants are crossed systematically, so this needn't be a workable etch, and one step's rate isn't a film's etch rate.", "cluster_smiles": "O[Si:1](O)(O)[Si:2](O)(O)O", "etchant_smiles": "[OH-:3]", "numbered_atoms": "1 is the centre, 2 leaves it, and 3 or an atom like it attacks. Protons on N, O, S and halogens are free to move, so the names are of the starting forms.", "total_charge": -1, "method": {"search": "A learned potential (OrbMol-v2), with a correction for the solvent that we fitted to DFT, searched at random for the complexes, intermediates and saddles, with protons passing directly or by way of the other molecules. It kept only paths on which the named etchant breaks the named bond, though a water may bind the centre too, and which leave the cluster's other bonds whole. So an attack by another of the molecules, on another bond or on a capping group may be faster. Most of that search ran on a quicker network that we taught to copy the potential, which then refined the lowest. All structures are closed shells, so no path by way of radicals, or of the solid's own electrons and holes, was searched.", "structures_and_vibrations": "B3LYP-D4 in PySCF, in a C-PCM continuum of water with SMD's radii (but at least 2 Å for metals), then converged the lowest candidates, followed each saddle downhill to both its ends by relaxations in short steps, and gave the vibrations, by differences of its forces. Its basis is def2-SVP on H to F, and def2-TZVP on heavier atoms without the main groups' f functions, with diffuse functions on N, chalcogens and halogens. Every structure, vibration and energy here is from DFT or beyond. ", "energies": "Final energies are single points by PySCF, in the def2-TZVPD basis with density fitting, in SMD's continuum of water at 25 °C, with SMD18's radii for Br and I and at least 2 Å for each metal. Elements past Kr have def2's scalar-relativistic core potentials, and there is no other relativity, no spin–orbit coupling and no counterpoise correction. The second continuum is C-PCM, with 1.2 times the van der Waals radii (1.32 Å for H, and at least 2.4 Å for metals) and no surface tensions. The values in a vacuum are on the same structures. There most ions with two or more negative charges don't bind their last electrons, which only the basis holds in. CCSD(T) is a composite estimate of its basis limit in a vacuum, with ωB97M-V's solvation energy added: Hartree–Fock in quadruple zeta, MP2's correlation extrapolated from triple and quadruple zeta (both by PySCF), and Psi4's DLPNO-CCSD(T) less its local MP2 in triple zeta, with its normal cut-offs, but for a tight one on pairs and looser ones on triples. The bases are jun-cc-pV(n+d)Z for H, B to F and Al to Cl, cc-pwCVnZ for the d block, and aug-cc-pwCVnZ less its highest diffuse shell for the heavier p block, with core potentials from Cu on. The d block's outer cores and the heavier p block's d shells are correlated, and other cores are frozen. On 14 small reactions of ours, the local approximation was 0.014 eV (0.6% of their mean size) from canonical CCSD(T) on average, and at most 0.04 eV (3%), and bound every complex a little too weakly.", "charges_and_bond_orders": "Charges, Wiberg's bond orders (both in intrinsic atomic orbitals) and frontier levels are ωB97M-V's in SMD. Atoms are numbered by their lines in that point's own structure, and angles are in degrees.", "free_energies": "A free energy adds to each method's energy the zero-point and thermal terms of a rigid rotor and harmonic oscillator, with Grimme's free-rotor entropy for soft modes, at 1 mol/L. Each state is the lowest arrangement that was found for it, with no symmetry number or entropy of conformers, so values are for one bond. Changes of conformer and of hydrogen bonds, the moves of protons away from an intermediate's centre or within the reactants' and products' complexes, and a metal's uptake of water are all taken to be fast.", "barriers_and_rates": "The barrier is the largest rise in free energy along the path, from the separate reactants, their complex, or any intermediate that is reached before that rise's top. B3LYP-D4, with estimated thermal terms, judges which minima off the path are so reached. But where such a minimum seemed deep enough to raise the barrier, and its way in lay within about 30 kJ/mol of that top, ωB97M-V at 25 °C settles it for all methods. Every method's barrier is along the path that is lowest by ωB97M-V, which needn't be its own lowest. Rates are Eyring's, with no tunnelling or recrossing. The continuum is that of pure water at 25 °C at every temperature, which is a rough stand-in for a hot or concentrated bath, and its own entropy is counted in the energy. Bringing molecules together costs a gas's entropy here, so a barrier from the separate reactants probably grows too fast with temperature, by roughly 15 kJ/mol in 100 K, and these rates give no reliable activation energy."}, "known_errors": "These calculations missed their check against measurements, in every method. On 31 measured rates of molecules in water, ωB97M-V's barriers are 13 kJ/mol (17%) off on average, which is over a hundredfold in rate. It orders 49 of 53 clearly different pairs of molecules' rates rightly, but its differences are about as far off as the measured ones are large. Against 19 etch rates of Si, Ge and their compounds, each taken as one site's barrier, it's 27 kJ/mol (30%) off, and orders only 16 of 21 clear pairs rightly, so it doesn't predict selectivities. Its 22 activation energies are 30 kJ/mol (51%) too low on average. No molecule tested an oxidation, fluoride's attack on Si, or any bond of Si or Ge but Si–O, and nothing tested HfO₂, ZrO₂, a low-k film or any III–V compound but AlN. For Si–Si and Si–H bonds, ωB97M-V's barriers are 4 kJ/mol (5%) off on average against five etch rates of silicon, in baths with no oxidant. Water's own path also runs in such a bath, so a barrier above water's doesn't mean that this etchant slows the step. In our own tests, three new searches in place of the one, with an earlier and less thorough way of following them up, moved 102 barriers by 4 kJ/mol (6%) on average, 13 of them by over 10, and by at most 26. Converging and vibrating the structures again in a triple-zeta basis on every atom moved 21 smaller cases' barriers by 1.2 kJ/mol (1.4%) on average, and by at most 4. The forces leave out the grid's response. Adding it, on a finer grid, moved 34 structures' free energies by 0.3 kJ/mol on average (0.4% of a typical barrier), and by at most 3.", "separate_reactants": {"about": "The zero of every level is the cluster alone at 1 mol/L, and the etchant together with its waters at 1 mol/L, each in the continuum.", "cluster": {"centre": "Si2", "centre's_charge": 1.48, "centre's_neighbours": [{"atoms": "Si2–Si5", "group": "Si(O)(O)(O), which leaves", "length_ang": 2.336, "bond_order": 0.81, "charge": 1.48}, {"atoms": "Si2–O1", "group": "OH", "length_ang": 1.647, "bond_order": 0.73, "charge": -0.92, "hydrogen_bonds_accepted": 0, "angle_from_the_leaving_atom": 113}, {"atoms": "Si2–O3", "group": "OH", "length_ang": 1.648, "bond_order": 0.73, "charge": -0.92, "hydrogen_bonds_accepted": 0, "angle_from_the_leaving_atom": 114}, {"atoms": "Si2–O4", "group": "OH", "length_ang": 1.647, "bond_order": 0.76, "charge": -0.91, "hydrogen_bonds_accepted": 0, "angle_from_the_leaving_atom": 105}], "highest_filled_eV": -10.017, "lowest_empty_eV": 0.655, "imaginary_modes_counted_as_real_per_cm": ["21i"]}, "etchant_with_its_waters": {"molecules": "OH⁻ + 3 H₂O", "highest_filled_eV": -9.85}}, "mechanism": "associative: the centre takes a new group, and the bond breaks afterwards", "lowest_path_found": [{"point": "the reactants' complex", "molecules": "Si₂H₅O₆⁻ + 4 H₂O", "free_energy_at_25_C_kJ_per_mol": {"ωB97M-V": -19.6, "PBE0-D3(BJ)": -22.6, "r²SCAN-D4": -27.4, "LC-ωPBE-D3(BJ)": -12.0, "ωB97M-V in C-PCM": -25.3}, "energy_without_thermal_terms_by_ωB97M-V_kJ_per_mol": -106.7, "centre": "Si2", "centre's_charge": 1.42, "centre's_neighbours": [{"atoms": "Si2–Si5", "group": "Si(O)(O)(O), which leaves", "length_ang": 2.355, "bond_order": 0.79, "charge": 1.4}, {"atoms": "Si2–O1", "group": "OH", "length_ang": 1.668, "bond_order": 0.69, "charge": -0.94, "hydrogen_bonds_accepted": 0, "angle_from_the_leaving_atom": 108}, {"atoms": "Si2–O3", "group": "O", "length_ang": 1.595, "bond_order": 0.95, "charge": -1.1, "hydrogen_bonds_accepted": 2, "angle_from_the_leaving_atom": 110}, {"atoms": "Si2–O4", "group": "OH", "length_ang": 1.685, "bond_order": 0.66, "charge": -0.9, "hydrogen_bonds_accepted": 1, "angle_from_the_leaving_atom": 109}]}, {"point": "saddle 1", "what": "Between the two ends of its descents, Si2–O9 forms.", "unstable_mode_per_cm": "142i", "that_mode_mostly_changes": ["Si2–O9"], "free_energy_at_25_C_kJ_per_mol": {"ωB97M-V": 18.0, "PBE0-D3(BJ)": 17.6, "r²SCAN-D4": 8.9, "LC-ωPBE-D3(BJ)": 25.4, "ωB97M-V in C-PCM": 9.8}, "energy_without_thermal_terms_by_ωB97M-V_kJ_per_mol": -69.5, "centre": "Si2", "centre's_charge": 1.41, "centre's_neighbours": [{"atoms": "Si2–Si5", "group": "Si(O)(O)(O), which leaves", "length_ang": 2.349, "bond_order": 0.8, "charge": 1.45}, {"atoms": "Si2–O1", "group": "OH", "length_ang": 1.707, "bond_order": 0.61, "charge": -0.9, "hydrogen_bonds_accepted": 1, "angle_from_the_leaving_atom": 104}, {"atoms": "Si2–O3", "group": "OH", "length_ang": 1.667, "bond_order": 0.71, "charge": -0.92, "hydrogen_bonds_accepted": 0, "angle_from_the_leaving_atom": 117}, {"atoms": "Si2–O4", "group": "OH", "length_ang": 1.664, "bond_order": 0.71, "charge": -0.92, "hydrogen_bonds_accepted": 0, "angle_from_the_leaving_atom": 117}, {"atoms": "Si2–O9", "group": "OH", "length_ang": 2.414, "bond_order": 0.2, "charge": -0.89, "hydrogen_bonds_accepted": 2, "angle_from_the_leaving_atom": 81}]}, {"point": "intermediate 1", "what": "an adduct", "molecules": "Si₂H₇O₇⁻ + 3 H₂O", "free_energy_at_25_C_kJ_per_mol": {"ωB97M-V": 1.1, "PBE0-D3(BJ)": 4.7, "r²SCAN-D4": -1.7, "LC-ωPBE-D3(BJ)": 8.9, "ωB97M-V in C-PCM": -4.7}, "energy_without_thermal_terms_by_ωB97M-V_kJ_per_mol": -92.6, "centre": "Si2", "centre's_charge": 1.42, "centre's_neighbours": [{"atoms": "Si2–Si5", "group": "Si(O)(O)(O), which leaves", "length_ang": 2.368, "bond_order": 0.78, "charge": 1.41}, {"atoms": "Si2–O1", "group": "OH", "length_ang": 1.799, "bond_order": 0.51, "charge": -0.91, "hydrogen_bonds_accepted": 1, "angle_from_the_leaving_atom": 95}, {"atoms": "Si2–O3", "group": "OH", "length_ang": 1.699, "bond_order": 0.68, "charge": -0.93, "hydrogen_bonds_accepted": 0, "angle_from_the_leaving_atom": 119}, {"atoms": "Si2–O4", "group": "OH", "length_ang": 1.696, "bond_order": 0.68, "charge": -0.93, "hydrogen_bonds_accepted": 0, "angle_from_the_leaving_atom": 120}, {"atoms": "Si2–O9", "group": "OH", "length_ang": 1.847, "bond_order": 0.48, "charge": -0.86, "hydrogen_bonds_accepted": 2, "angle_from_the_leaving_atom": 88}]}, {"point": "saddle 2", "what": "Between the two ends of its descents, Si2–Si5 breaks.", "unstable_mode_per_cm": "142i", "that_mode_mostly_changes": ["Si2–Si5"], "free_energy_at_25_C_kJ_per_mol": {"ωB97M-V": 27.5, "PBE0-D3(BJ)": 39.9, "r²SCAN-D4": 37.2, "LC-ωPBE-D3(BJ)": 53.6, "ωB97M-V in C-PCM": 20.2}, "energy_without_thermal_terms_by_ωB97M-V_kJ_per_mol": -57.2, "centre": "Si2", "centre's_charge": 1.74, "centre's_neighbours": [{"atoms": "Si2–Si5", "group": "Si(O)(O)(O), which leaves", "length_ang": 2.974, "bond_order": 0.37, "charge": 1.03}, {"atoms": "Si2–O1", "group": "OH", "length_ang": 1.662, "bond_order": 0.71, "charge": -0.92, "hydrogen_bonds_accepted": 0, "angle_from_the_leaving_atom": 89}, {"atoms": "Si2–O3", "group": "OH", "length_ang": 1.669, "bond_order": 0.69, "charge": -0.9, "hydrogen_bonds_accepted": 1, "angle_from_the_leaving_atom": 78}, {"atoms": "Si2–O4", "group": "OH", "length_ang": 1.662, "bond_order": 0.71, "charge": -0.91, "hydrogen_bonds_accepted": 0, "angle_from_the_leaving_atom": 85}, {"atoms": "Si2–O9", "group": "OH", "length_ang": 1.695, "bond_order": 0.62, "charge": -0.9, "hydrogen_bonds_accepted": 1, "angle_from_the_leaving_atom": 173}]}, {"point": "intermediate 2", "what": "an intermediate with the bond broken and a new group on the centre", "molecules": "SiH₄O₄ + SiH₃O₃⁻ + 3 H₂O", "free_energy_at_25_C_kJ_per_mol": {"ωB97M-V": -14.6, "PBE0-D3(BJ)": 0.3, "r²SCAN-D4": -3.8, "LC-ωPBE-D3(BJ)": 20.0, "ωB97M-V in C-PCM": -29.2}, "energy_without_thermal_terms_by_ωB97M-V_kJ_per_mol": -101.7, "centre": "Si2", "centre's_charge": 1.92, "centre's_neighbours": [{"atoms": "Si2–Si5", "group": "Si(O)(O)(O), which leaves", "length_ang": 4.091, "bond_order": 0, "charge": 0.8}, {"atoms": "Si2–O1", "group": "OH", "length_ang": 1.633, "bond_order": 0.77, "charge": -0.95, "hydrogen_bonds_accepted": 0, "angle_from_the_leaving_atom": 73}, {"atoms": "Si2–O3", "group": "OH", "length_ang": 1.648, "bond_order": 0.71, "charge": -0.92, "hydrogen_bonds_accepted": 1, "angle_from_the_leaving_atom": 70}, {"atoms": "Si2–O4", "group": "OH", "length_ang": 1.648, "bond_order": 0.71, "charge": -0.92, "hydrogen_bonds_accepted": 1, "angle_from_the_leaving_atom": 70}, {"atoms": "Si2–O9", "group": "OH", "length_ang": 1.623, "bond_order": 0.79, "charge": -0.94, "hydrogen_bonds_accepted": 0, "angle_from_the_leaving_atom": 180}], "imaginary_modes_counted_as_real_per_cm": ["15i"]}, {"point": "saddle 3", "what": "Between the two ends of its descents, H14 moves from O3 to O12 and H24 moves from O12 to Si5.", "unstable_mode_per_cm": "1252i", "that_mode_mostly_changes": ["O12–H24", "Si5–H24"], "free_energy_at_25_C_kJ_per_mol": {"ωB97M-V": -2.3, "PBE0-D3(BJ)": 3.3, "r²SCAN-D4": -10.7, "LC-ωPBE-D3(BJ)": 21.5, "ωB97M-V in C-PCM": -13.5}, "energy_without_thermal_terms_by_ωB97M-V_kJ_per_mol": -79.0, "centre": "Si2", "centre's_charge": 1.92, "centre's_neighbours": [{"atoms": "Si2–Si5", "group": "Si(O)(O)(O), which leaves", "length_ang": 3.941, "bond_order": 0, "charge": 1.18}, {"atoms": "Si2–O1", "group": "OH", "length_ang": 1.633, "bond_order": 0.76, "charge": -0.94, "hydrogen_bonds_accepted": 0, "angle_from_the_leaving_atom": 69}, {"atoms": "Si2–O3", "group": "OH", "length_ang": 1.63, "bond_order": 0.78, "charge": -0.96, "hydrogen_bonds_accepted": 0, "angle_from_the_leaving_atom": 85}, {"atoms": "Si2–O4", "group": "OH", "length_ang": 1.643, "bond_order": 0.73, "charge": -0.93, "hydrogen_bonds_accepted": 1, "angle_from_the_leaving_atom": 63}, {"atoms": "Si2–O9", "group": "OH", "length_ang": 1.643, "bond_order": 0.74, "charge": -0.92, "hydrogen_bonds_accepted": 0, "angle_from_the_leaving_atom": 166}], "other_changing_bonds": [{"atoms": "Si5–H24", "length_ang": 1.831, "bond_order": 0.54}, {"atoms": "O12–H24", "length_ang": 1.232, "bond_order": 0.37}]}, {"point": "the products' complex", "molecules": "SiH₄O₄ + SiH₃O₃⁻ + 3 H₂O", "free_energy_at_25_C_kJ_per_mol": {"ωB97M-V": -161.2, "PBE0-D3(BJ)": -148.1, "r²SCAN-D4": -166.4, "LC-ωPBE-D3(BJ)": -142.0, "ωB97M-V in C-PCM": -171.7}, "energy_without_thermal_terms_by_ωB97M-V_kJ_per_mol": -252.1, "centre": "Si2", "centre's_charge": 1.93, "centre's_neighbours": [{"atoms": "Si2–Si5", "group": "SiH(O)(O)(O), which leaves", "length_ang": 4.244, "bond_order": 0, "charge": 1.63}, {"atoms": "Si2–O1", "group": "OH", "length_ang": 1.623, "bond_order": 0.8, "charge": -0.97, "hydrogen_bonds_accepted": 0}, {"atoms": "Si2–O3", "group": "OH", "length_ang": 1.632, "bond_order": 0.76, "charge": -0.95, "hydrogen_bonds_accepted": 0}, {"atoms": "Si2–O4", "group": "OH", "length_ang": 1.644, "bond_order": 0.73, "charge": -0.92, "hydrogen_bonds_accepted": 0}, {"atoms": "Si2–O9", "group": "OH", "length_ang": 1.65, "bond_order": 0.72, "charge": -0.92, "hydrogen_bonds_accepted": 1}]}], "barrier": {"at_25_C_kJ_per_mol": {"ωB97M-V": 47.2, "PBE0-D3(BJ)": 62.5, "r²SCAN-D4": 64.6, "LC-ωPBE-D3(BJ)": 65.6, "ωB97M-V in C-PCM": 45.4}, "range_over_the_methods_kJ_per_mol": 20.2, "that_range_as_percent_of_ωB97M-V's_barrier": 43, "by_ωB97M-V_it_runs": "from the reactants' complex to saddle 2", "its_parts_by_ωB97M-V_kJ_per_mol": {"energy_in_a_vacuum": 28.6, "the_continuum": 20.9, "zero_point_energy": -2.6, "thermal_enthalpy": -0.1, "minus_T_times_entropy": 0.3}, "the_same_rise_by_the_structures'_B3LYP-D4_kJ_per_mol": 77.7}, "rates": [{"celsius": 25, "barrier_by_ωB97M-V_kJ_per_mol": 47.2, "log10_of_the_rate_per_second_with_1_mol_per_L_of_etchant": {"ωB97M-V": 4.5, "PBE0-D3(BJ)": 1.8, "r²SCAN-D4": 1.5, "LC-ωPBE-D3(BJ)": 1.3, "ωB97M-V in C-PCM": 4.8}, "log10_of_the_dilute_rate_constant_from_the_separate_reactants_by_ωB97M-V_L_per_mol_s": 8.0}, {"celsius": 80, "barrier_by_ωB97M-V_kJ_per_mol": 47.3, "log10_of_the_rate_per_second_with_1_mol_per_L_of_etchant": {"ωB97M-V": 5.9, "PBE0-D3(BJ)": 3.6, "r²SCAN-D4": 3.3, "LC-ωPBE-D3(BJ)": 3.1, "ωB97M-V in C-PCM": 6.1}}], "net_reaction": {"about": "That bond's reaction with the neutral reagent, between separate molecules in the continuum with no explicit water, each at 1 mol/L but for water, which is pure. Against eight measured equilibria, ωB97M-V's net reactions are 28 kJ/mol (109%) too favourable for the four in which HF replaces a borate's OH, and 6 (47%) off on average for the rest.", "smiles": "O + O[Si](O)(O)[Si](O)(O)O >> O[SiH](O)O + O[Si](O)(O)O", "free_energy_at_25_C_kJ_per_mol": {"ωB97M-V": -143.4, "PBE0-D3(BJ)": -124.2, "r²SCAN-D4": -137.9, "LC-ωPBE-D3(BJ)": -128.9, "CCSD(T)": -141.4, "ωB97M-V in C-PCM": -147.3}, "energy_without_thermal_terms_by_ωB97M-V_kJ_per_mol": -127.5}, "starts_in_the_search": 7914, "doubts": ["Some of these results are doubtful; see the notes after them."], "series": ["Si(OH)₃ bound to a substituted Si, in which what changes is the group that leaves", "Si(OH)₃–Si(OH)₃ with each etchant"], "structures_ang": {"the separate cluster": ["O 2.324 0.588 -0.226", "Si 0.877 0.021 -0.774", "O 1.326 -1.467 -1.319", "O 0.245 0.962 -1.968", "Si -0.762 -0.039 0.889", "O -2.054 -0.800 0.209", "O -1.147 1.452 1.476", "O -0.252 -0.780 2.270", "H 2.359 1.477 0.156", "H 0.657 -2.022 -1.749", "H 0.760 1.139 -2.772", "H -2.864 -0.937 0.726", "H -1.498 2.112 0.859", "H 0.029 -1.706 2.223"], "the reactants' complex": ["O -1.177 -0.855 -1.741", "Si 0.260 -0.460 -0.991", "O 0.842 0.979 -1.356", "O 1.242 -1.720 -1.526", "Si -0.061 -0.648 1.335", "O 1.255 -0.073 2.163", "O -1.384 0.219 1.824", "O -0.302 -2.194 1.873", "O -2.804 1.017 -0.394", "O 2.154 2.055 0.673", "O 1.184 -3.863 0.262", "O -1.016 2.864 -1.240", "H -1.933 -0.318 -1.423", "H -0.753 3.470 -0.531", "H 2.171 -1.488 -1.678", "H 1.642 0.748 1.766", "H -2.007 0.506 1.113", "H 0.239 -2.880 1.411", "H -2.287 1.811 -0.698", "H 1.673 1.701 -0.140", "H 1.705 2.885 0.892", "H -3.740 1.264 -0.430", "H 1.283 -3.188 -0.450", "H -0.272 2.187 -1.296", "H 2.085 -4.020 0.584"], "saddle 1": ["O -0.385 -2.709 0.670", "Si 0.036 -1.066 0.861", "O 1.498 -1.294 1.629", "O -1.300 -0.686 1.778", "Si 0.086 -0.219 -1.329", "O 1.573 0.340 -1.768", "O -1.094 0.914 -1.557", "O -0.194 -1.396 -2.454", "O 0.567 1.235 1.364", "O -2.073 -3.151 -1.452", "O 2.614 2.037 0.040", "O -1.258 2.759 0.405", "H 0.346 -3.297 0.429", "H 1.953 -0.452 1.786", "H -1.335 0.263 1.971", "H 2.008 1.005 -1.170", "H -1.195 1.640 -0.885", "H -0.927 -2.021 -2.242", "H 0.676 1.344 2.321", "H -1.585 -3.072 -0.596", "H -2.944 -2.759 -1.284", "H 1.821 1.785 0.639", "H 2.486 2.971 -0.184", "H -0.514 2.223 0.863", "H -0.859 3.607 0.162"], "intermediate 1": ["O -0.366 -2.460 0.627", "Si 0.087 -0.747 0.936", "O 1.524 -1.278 1.670", "O -1.337 -0.563 1.838", "Si 0.143 -0.146 -1.354", "O 1.620 0.445 -1.832", "O -1.059 0.947 -1.725", "O -0.072 -1.392 -2.424", "O 0.486 1.008 1.353", "O -2.068 -2.985 -1.360", "O 2.601 2.096 0.138", "O -1.225 2.797 0.310", "H 0.387 -3.010 0.370", "H 2.104 -0.549 1.932", "H -1.829 -1.394 1.910", "H 2.048 1.087 -1.216", "H -1.195 1.677 -1.074", "H -0.830 -1.985 -2.212", "H 0.460 1.185 2.308", "H -1.528 -2.825 -0.534", "H -2.897 -2.505 -1.220", "H 1.839 1.761 0.688", "H 2.412 3.034 -0.014", "H -0.578 2.198 0.776", "H -0.726 3.603 0.111"], "saddle 2": ["O -1.131 1.398 2.404", "Si -1.018 0.560 0.973", "O -0.417 1.388 -0.346", "O -0.975 -1.101 0.998", "Si 1.919 0.368 1.395", "O 3.082 0.585 2.626", "O 2.665 -0.984 0.696", "O 2.242 1.637 0.265", "O -2.654 0.599 0.529", "O 1.290 -2.099 -1.456", "O -3.164 -1.091 -1.596", "O -0.602 -0.407 -2.506", "H -0.272 1.475 2.847", "H 0.539 1.620 -0.311", "H -0.122 -1.464 1.275", "H 2.830 1.235 3.297", "H 2.181 -1.363 -0.075", "H 3.094 1.624 -0.203", "H -3.019 1.480 0.363", "H 0.602 -1.513 -1.864", "H 1.883 -2.334 -2.185", "H -3.881 -0.716 -2.129", "H -3.069 -0.476 -0.828", "H -1.509 -0.739 -2.316", "H -0.496 0.319 -1.853"], "intermediate 2": ["O -0.714 2.438 -0.343", "Si -0.556 0.837 -0.621", "O -1.207 -0.042 0.613", "O 1.031 0.422 -0.783", "Si 1.441 1.666 2.853", "O 2.299 1.022 1.470", "O 0.261 0.371 2.777", "O 0.566 2.898 1.950", "O -1.346 0.506 -2.000", "O 1.581 -1.902 -2.154", "O -1.164 -2.118 -2.585", "O -1.935 -2.637 0.040", "H -0.275 2.729 0.506", "H -0.712 0.049 1.482", "H 3.128 1.489 1.290", "H 1.589 0.606 0.029", "H -0.208 0.240 3.614", "H 0.265 3.633 2.504", "H -1.338 -0.445 -2.299", "H 1.470 -1.052 -1.663", "H 2.096 -1.672 -2.942", "H -1.481 -2.438 -1.708", "H -0.181 -2.163 -2.520", "H -2.892 -2.721 0.171", "H -1.718 -1.715 0.319"], "saddle 3": ["O 0.908 -1.548 -2.291", "Si -0.358 -0.516 -2.334", "O 0.054 1.054 -2.476", "O -1.266 -0.735 -0.982", "Si 1.512 -0.359 1.132", "O 2.271 -0.639 2.617", "O 2.379 -1.309 -0.003", "O 0.126 -1.306 1.447", "O -1.141 -0.984 -3.700", "O -1.729 0.200 2.853", "O -2.046 1.449 0.352", "O 0.504 2.200 -0.169", "H 1.496 -1.501 -1.496", "H 0.268 1.566 -1.630", "H -1.644 0.077 -0.534", "H 3.023 -0.062 2.814", "H 2.618 -2.209 0.278", "H -0.445 -1.338 0.651", "H -1.918 -0.473 -3.971", "H -1.070 -0.419 2.456", "H -2.469 -0.362 3.129", "H -1.164 1.890 0.244", "H -2.029 1.084 1.265", "H 1.046 1.259 0.412", "H 1.075 2.977 -0.062"], "the products' complex": ["O -1.945 -0.039 -1.119", "Si -1.033 1.222 -1.575", "O -1.013 2.474 -0.528", "O -1.677 1.912 -2.921", "Si 0.612 -2.388 -0.068", "O 1.874 -1.803 0.827", "O -0.821 -1.820 0.320", "O 0.880 -1.967 -1.681", "O 0.521 0.725 -1.825", "O -0.058 1.834 1.926", "O 2.139 0.912 0.513", "O -1.252 -0.481 2.521", "H -1.506 -0.771 -0.544", "H -0.685 2.294 0.391", "H -1.833 1.343 -3.688", "H 2.016 -0.822 0.782", "H 0.670 -0.251 -1.907", "H 1.726 -2.241 -2.069", "H 0.745 -3.859 0.050", "H -0.124 2.464 2.660", "H -0.510 0.995 2.229", "H 1.703 0.963 -0.364", "H 1.468 1.299 1.119", "H -1.063 -1.039 1.698", "H -0.833 -0.955 3.254"]}, "notes_on_the_results": {"doubts": ["The structures' own method gives a barrier 31 kJ/mol higher, so ωB97M-V's own saddle may lie elsewhere."]}, "run_times": ["search by a learned potential (OrbMol-v2) plus a model of solvation (25 atoms): 622 s on 32 vCPUs (Intel Xeon).", "convergence of saddles, with the descents to their ends, by B3LYP-D4 in C-PCM water, in PySCF, 3 runs (25 atoms): 511 to 801 s each on 8 vCPUs (Intel Xeon).", "relaxation of the lowest candidates by B3LYP-D4 in C-PCM water, in PySCF, 4 runs (25 atoms): 283 to 545 s each on 8 vCPUs (AMD EPYC, Intel Xeon).", "vibrations by B3LYP-D4 in C-PCM water, in PySCF, 8 runs (14 to 25 atoms): 167 to 858 s each on 16 vCPUs (AMD EPYC).", "search by a learned potential (OrbMol-v2) plus a model of solvation, 2 runs (11 to 14 atoms): 84 to 298 s each on 16 vCPUs (AMD EPYC).", "relaxation of the lowest candidates by B3LYP-D4 in C-PCM water, in PySCF, 5 runs (3 to 14 atoms): 17 to 353 s each on 4 vCPUs (AMD EPYC).", "vibrations by B3LYP-D4 in C-PCM water, in PySCF, 4 runs (3 to 11 atoms): 7 to 101 s each on 4 vCPUs (AMD EPYC).", "search by a learned potential (OrbMol-v2) plus a model of solvation, 3 runs (3 to 9 atoms): 10 to 208 s each on 4 vCPUs (AMD EPYC).", "def2-TZVPD single points in PySCF, in four functionals in SMD water, and in ωB97M-V also in C-PCM and a vacuum, 12 runs (3 to 25 atoms): 18 to 1,139 s each on 4 vCPUs (AMD EPYC, Intel Xeon)."]}